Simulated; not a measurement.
{"formula": "V(PO4)F", "space_group": "P-1", "property": "refractive index and optical absorption", "method": {"name": "r²SCAN+U by independent particles, moved to HSE06's gap, without excitons, local fields, phonons or spin–orbit coupling", "program": "dft", "known_error": "We have no test on magnets, and in our tests on 54 other crystals with direct gaps over 1.2 eV, it missed the refractive index measured below the gap by 3% on average."}, "notes": ["HSE06 can hold up moments and open a false gap in a compound that is really a metal, as many with one d electron or a mixed valence are.", "The onsets share the error of HSE06's gap. In our tests on seven magnetic oxides of Ti or V, HSE06's gap was 0.9 to 2.2 eV wider than the measured one.", "Coordinates of k are in the reciprocal axes of the conventional cell.", "The remaining notes are on the crystal's structure and ground state.", "r²SCAN+U can choose the wrong magnetic order, or give one to a crystal that really has none.", "A U can give moments to a compound with one d electron that really has none, as it does the metal SrVO₃, and VO₂, whose ions really pair."], "caution": "Some of these results are doubtful; see the notes after them.", "values": {"refractive_index_at_long_wavelengths": 1.98, "electronic_permittivity": 3.92, "refractive_index_at_589_nm": 2.07, "refractive_index_at_589_nm_by_polarisation": {"at 7° from c": 1.93, "at 5° from a": 2.02, "nearly perpendicular to the ac plane": 2.25}, "birefringence_at_long_wavelengths": 0.264, "birefringence_at_589_nm": 0.322, "abbe_number": null, "onset_of_direct_absorption_at_1_per_μm_eV": 2.6, "onset_above_band_gap_eV": 0.15, "onset_of_direct_absorption_at_10_per_μm_eV": 3.89, "direct_absorption_at_589_nm_per_μm": 0, "efficiency_of_an_ideal_solar_cell_0.5_μm_thick_by_direct_absorption_percent": 9.7}, "structure": {"cell": {"a": 4.774, "b": 4.93, "c": 7.575, "alpha": 106.74, "beta": 91.8, "gamma": 113.82}, "sites": [["V", "1a", 0, 0, 0], ["V", "1b", 0, 0, 0.5], ["P", "2i", 0.3925, 0.7442, 0.196], ["O", "2i", 0.2409, 0.0863, 0.7707], ["O", "2i", 0.2524, 0.7943, 0.0315], ["O", "2i", 0.2762, 0.859, 0.3699], ["O", "2i", 0.2997, 0.3865, 0.1469], ["F", "2i", 0.2264, 0.3877, 0.519]], "relaxed_in": "r²SCAN+U (U = 1 eV on V)", "starting_structure": "a calculated one from the Alexandria database"}, "ground_state": {"method": "r²SCAN+U", "program": "dft", "energy_above_hull_meV_per_atom": 86, "magnetic_order": "ferromagnetic", "kind_of_order_is_decided_in_this_method": false}, "notes_on_the_results": {"notes": ["Every transition is moved up by 1.49 eV, which makes the least direct gap 2.47 eV, as in HSE06. That is also its band gap, to within 0.02 eV.", "The transition across r²SCAN+U's least direct gap, at the zone-boundary point k = (0.5, −0.5, 0), is forbidden or nearly so: its Kane energy 2|p|²/m is under 0.01 eV. No transition at that point up to 3.0 eV higher has a mean Kane energy of 1 eV.", "Some polarisation reaches 1 per μm at 2.51 eV, and at 2.98 eV all of them do, a spread of 0.47 eV. The first polarisation lies at 31° from a and the last at 33° from c, 54° apart.", "Up to 9 eV, the mean ε₂, smoothed by 0.1 eV, has peaks of 0.47 at 3.2 eV, 2.8 at 4.1 eV, 3.3 at 4.9 eV and 3.4 at 6.1 eV.", "The mean index rises by 0.1100 from 656 to 486 nm, for an Abbe number of 9.7, which doesn't count, since the crystal absorbs at or near those wavelengths.", "Sunlight (AM1.5G) offers 6.9 mA/cm² above the band gap of 2.45 eV, of which a film 500 nm thick on a mirror, with no reflection at its front, absorbs 4.9. With only the radiative loss of a perfect absorber with that gap, a film's efficiency would be 9.7%. That is as uncertain as the absorption near the edge.", "The shift exceeds the gap that it corrects, so the strength of the absorption near the edge is uncertain. Where that absorption is strong, the index is uncertain too, even at long wavelengths. In a magnet one shift for all transitions is crude, and those within an ion's own shell, which colour many such crystals, are missing.", "The remaining notes are on the crystal's structure and ground state.", "The crystal lies 86 meV per atom above another structure of this formula, one from the Materials Project in space group C2/c.", "The magnetic order is undecided, since the lowest states are too close to rank with confidence.", "The gap depends on the order: in r²SCAN+U and on the same k-points, another state, with opposed spins and no net moment, has a gap that is 0.19 eV wider."]}, "run_times": {"this_property": ["HSE06 single point with band energies (14 atoms, 60 k-points, bands at 7 k-points, spin-polarised): 61 s on 16 vCPUs (Intel Xeon).", "r²SCAN+U single point with independent-particle optics (14 atoms, 288 k-points, 97 bands, k·p interpolation between the k-points, spin-polarised): 51 s on 16 vCPUs (Intel Xeon).", "r²SCAN+U single point with independent-particle optics (14 atoms, 288 k-points, 1 k-point for the optics, 28 empty bands, spin-polarised): 42 s on 16 vCPUs (AMD EPYC).", "Together these used 41 vCPU-minutes."]}}